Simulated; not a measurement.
{"formula": "Cu2InBSe4", "space_group": "I-4", "property": "point defect", "of": {"defect": "N on Se's site"}, "method": {"name": "HSE06 supercell at one k-point, with the atoms held where r²SCAN left them after a search in PBEsol, and corrected for its size", "program": "VASP 6.6.1, with our DFT code for the band gap and the permittivities, our DFT code for the step to the valence-band top, and pydefect 0.10.1 for the correction", "known_error": "Only two deep acceptors' levels were checked, which were 0.06 and 0.13 eV deeper than measured. Any check of this hybrid's levels against measurement, here or in the notes, used r²SCAN's step from the supercell's highest filled level to the valence-band top. None was repeated with the hybrid's own step, which is used here. That step is calculated in our DFT code, and is taken to be the same in VASP."}, "notes": ["Charges from +1 to −1 were calculated, in a supercell of 48 atoms whose images lie 10.3 Å apart. There, at one mean-value k-point, away from Γ, VASP relaxed seven defect structures with PBEsol, and then, with r²SCAN, the best at each charge that the defect held. A relaxation stops, often at its first step in the second functional, once it is predicted to gain under 4 meV more in the first or 8 meV in the second, and that gain is counted. One that runs out of steps may have up to 50 meV left. The size correction (after Kumagai and Oba) uses a static permittivity of 11.8.", "Only the nearest neighbours are listed, so longer bonds may be left out.", "The remaining notes are on the crystal's structure and ground state.", "r²SCAN puts Cu's and Ag's filled d levels too high, so such a compound's gap is typically 0.6 to 1.1 eV too narrow, and can close."], "caution": "Some of these results are doubtful; see the notes after them.", "values": {"host_band_gap_eV": 1.72, "stable_charges": [0, -1], "transition_levels": [{"charges": "0/-1", "above_valence_band_eV": null, "below_conduction_band_eV": null}]}, "structure": {"cell": {"a": 5.515, "c": 10.827}, "sites": [["Cu", "2a", 0, 0, 0], ["Cu", "2c", 0, 0.5, 0.25], ["In", "2b", 0, 0, 0.5], ["B", "2d", 0, 0.5, 0.75], ["Se", "8g", 0.2059, 0.2615, 0.8579]], "relaxed_in": "r²SCAN", "starting_structure": "a calculated one from the Open Quantum Materials Database"}, "ground_state": {"method": "r²SCAN", "program": "our DFT code", "energy_above_hull_meV_per_atom": 51, "magnetic_order": "none"}, "notes_on_the_results": {"notes": ["VASP then ran HSE06 on two of the defect's structures and on the perfect cell, with the atoms held. Those are the states that were stable in r²SCAN or might become so, and the hybrid hasn't tested any other charge. The valence-band top is the perfect cell's highest level, moved by HSE06's own step from its k-point to the true top, and the gap of 1.7 eV is HSE06's by our DFT code. The step from the perfect cell's highest filled level to the valence-band top is 0.19 eV, by two HSE06 runs in our DFT code on r²SCAN's structures: the perfect supercell at its one k-point, and the crystal's own cell on a k-mesh. Having only one k-point shifts that level, usually downwards through the exact exchange, and counting the step from it cancels that error.", "A carrier is widely spread in the hybrid. In so small a cell its exchange with itself and the size correction then make its level too deep, so that isn't settled. In our tests such acceptors came out 0.15 to 0.35 eV deeper than measured.", "As the Fermi level rises through the gap, the defect's charge goes from 0 to −1. (0/−1) isn't settled, and came out 0.11 eV above the valence-band top and 1.60 eV below the conduction-band bottom. No positive state was found to be stable in the gap.", "Counting from the valence-band top, the study from r²SCAN's energies, in the same gap, has (0/−1) shallow, about 0.087 eV from the valence-band top by a hydrogen-like model.", "At a charge of −1, it has 1 B at 1.43 Å, 2 Cu at 1.97 Å and 1 In at 2.17 Å, where Se had 1 B at 2.09 Å, 2 Cu at 2.40 to 2.46 Å and 1 In at 2.59 Å, and lies 0.3 Å off the site, and 2 Cu atoms have moved 0.8 Å towards the defect's site. At a charge of 0, with one unpaired electron, it has 1 B at 1.43 Å, 2 Cu at 1.96 Å and 1 In at 2.19 Å, where Se had 1 B at 2.09 Å, 2 Cu at 2.40 to 2.46 Å and 1 In at 2.59 Å, and lies 0.3 Å off the site, and 2 Cu atoms have moved 0.7 to 0.8 Å towards the defect's site.", "At a charge of 0 a carrier has a wide orbital, which in so small a cell gains up to 0.13 eV too much by exchange with itself, so it may be bound that much less."]}, "run_times": {"this_property": ["Our DFT code, r²SCAN single point (8 atoms, 4×4×4 k-mesh): 8 s on 4 vCPUs (AMD EPYC).", "Our DFT code, HSE06 single point with band energies (8 atoms, 5×5×5 k-mesh, bands at 2 k-points): 72 s on 16 vCPUs (AMD EPYC).", "Our DFT code, r²SCAN single point with band energies (8 atoms, 128 k-points, bands at 4 k-points): 11 s on 4 vCPUs (AMD EPYC).", "Our DFT code, r²SCAN DFPT Γ-point phonons, permittivity and Born charges with their ground state (8 atoms, 128 k-points, 432-point k-mesh for the density and further k-points of its own for the field's response): 2.2 min on 16 vCPUs (AMD EPYC).", "pydefect, finite-size charge corrections, 7 runs: 2 to 3 s each on 4 vCPUs, summing to 15 s.", "Our DFT code, HSE06 single point of the perfect supercell for the step to the valence-band top (48 atoms, 1 k-point): 30 s on 16 vCPUs (Intel Xeon).", "Our DFT code, HSE06 single point with band edges for the step to the valence-band top (8 atoms, 125 k-points): 37 s on 16 vCPUs (Intel Xeon).", "Its runs, timed or not, include those on the perfect crystal, and the semilocal search for the defect's structures."]}}